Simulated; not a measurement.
{"formula": "AgGaSiS4", "space_group": "I-4", "property": "point defect", "of": {"defect": "interstitial H"}, "method": {"name": "HSE06 supercell at one k-point, with the atoms held where r²SCAN left them after a search in PBEsol, and corrected for its size", "program": "VASP 6.6.1, with our DFT code for the band gap and the permittivities, and pydefect 0.10.1 for the correction", "known_error": "Hydrogen's levels were 0.09 eV from measured ones on average in eight semiconductors, though in wide gaps it came out deep where a shallow state is also seen."}, "notes": ["Charges from +1 to −1 were calculated, in a supercell of 56 atoms whose images lie 11.5 Å apart. There, at one mean-value k-point, away from Γ, VASP relaxed eleven defect structures with PBEsol, and then, with r²SCAN, the best at each charge that the defect held. A relaxation stops, often at its first step in the second functional, once it is predicted to gain under 4 meV more in the first or 8 meV in the second, and that gain is counted. One that runs out of steps may have up to 50 meV left. The size correction (after Kumagai and Oba) uses a static permittivity of 8.1 to 8.2 by axis.", "Only its likeliest places were calculated, so a lower one may have been missed. Only the nearest neighbours are listed, so longer bonds may be left out.", "The remaining notes are on the crystal's structure and ground state.", "r²SCAN puts Cu's and Ag's filled d levels too high, so such a compound's gap is typically 0.6 to 1.1 eV too narrow, and can close."], "caution": "Some of these results are doubtful; see the notes after them.", "values": {"host_band_gap_eV": 3.56, "stable_charges": [1, -1], "transition_levels": [{"charges": "+1/-1", "above_valence_band_eV": 2.27, "below_conduction_band_eV": 1.28}]}, "structure": {"cell": {"a": 5.735, "c": 9.425}, "sites": [["Ag", "2a", 0, 0, 0], ["Ga", "2b", 0, 0, 0.5], ["Si", "2c", 0, 0.5, 0.25], ["S", "8g", 0.2093, 0.253, 0.3617]], "relaxed_in": "r²SCAN", "starting_structure": "a calculated one from the Alexandria database"}, "ground_state": {"method": "r²SCAN", "program": "our DFT code", "energy_above_hull_meV_per_atom": 0, "magnetic_order": "none"}, "notes_on_the_results": {"notes": ["VASP then ran HSE06 on four of the defect's structures and on the perfect cell, with the atoms held. Those are the states that were stable in r²SCAN or might become so, and the hybrid hasn't tested any other charge. The valence-band top is the perfect cell's highest level, moved by r²SCAN's step from its k-point to the true top, and the gap of 3.6 eV is HSE06's by our DFT code.", "As the Fermi level rises through the gap, the defect's charge goes from +1 to −1. (+1/−1) lies 2.27 eV above the valence-band top and 1.28 eV below the conduction-band bottom. It takes more than one electron at once (negative U), and there the charge 0 lies 0.73 eV higher.", "Counting from the valence-band top, the study from r²SCAN's energies, in the same gap, has (+1/−1) at 2.20 eV.", "At a charge of +1, it has 1 S at 1.34 Å. At a charge of −1, it has 1 Si at 1.50 Å.", "At a charge of −1 at least one starting structure didn't settle, or rearranged the whole cell, and is left out.", "HSE06 often makes so wide a gap too narrow, by a few tenths of an eV or, in the widest, by over 2 eV, so levels may lie further from one edge or both than is given, and one just inside the true gap may be missed."]}, "run_times": {"this_property": ["Our DFT code, r²SCAN single point (7 atoms, 4×4×4 k-mesh): 6 s on 4 vCPUs (AMD EPYC).", "Our DFT code, HSE06 single point with band energies (7 atoms, 4×4×4 k-mesh, bands at 3 k-points): 27 s on 16 vCPUs (AMD EPYC).", "Our DFT code, r²SCAN single point with band energies (7 atoms, 5×5×5 k-mesh, bands at 4 k-points): 7 s on 4 vCPUs (AMD EPYC).", "Our DFT code, r²SCAN DFPT Γ-point phonons, permittivity and Born charges with their ground state (7 atoms, 4×4×4 k-mesh, further k-points of its own for the field's response): 15 s on 16 vCPUs (AMD EPYC).", "pydefect, finite-size charge corrections, 20 runs: 2 s each on 4 vCPUs (Intel Xeon), summing to 40 s.", "Its runs, timed or not, include those on the perfect crystal, and the semilocal search for the defect's structures."]}}